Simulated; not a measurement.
{"formula": "Zr6Ru5Pt", "space_group": "Immm", "property": "orbital make-up of the electronic states", "method": {"name": "r²SCAN, with Löwdin's projections of the states", "program": "our DFT code", "known_error": "In our tests on 61 crystals, our DFT code and VASP agreed within 0.05 eV on a centre and 1 point on a share nine times in ten, but another choice of orbitals often changes a share by 10 to 60% of itself, and typically moves a centre by 0.1 eV, or by 0.3 for an early metal's d and 0.7 for a metal's p."}, "notes": ["Our DFT code projects the states on free atoms' orbitals, made orthogonal by Löwdin's method, and our own script averages over energy, so counts and shares are approximate.", "A shell's centre is the mean energy of the middle 80% of its filled states, over all its element's atoms, and its marks are the means around their 10% and 90% points. Its count includes its share of the bonds, so a formally empty shell has one too.", "Energies are from the Fermi level, and states are counted down to −12 eV, or −17 for Zr 4d. A shell may have gaps between its marks, so its centre is a mean and needn't be a level. Weight in a distant band can pull a mark far out, and the centre too.", "Densities of states are of both spins, and are converged to about 5%, except beside narrow peaks and in dips. Those at the Fermi level are averaged over about 0.1 eV, so beside a steep edge they take in its tail.", "The rest of the states lies in shells that aren't named, such as most elements' outer s, or in no orbital, as between the atoms. Most metals' empty p shells aren't projected on, so their neighbours' counts and shares take in part of that weight.", "These states are calculated without spin–orbit coupling, which would split Pt 5d."], "structure": {"cell": {"a": 4.621, "b": 6.563, "c": 13.859}, "sites": [["Zr", "4g", 0, 0.2446, 0], ["Zr", "8l", 0, 0.2524, 0.3317], ["Ru", "2b", 0, 0.5, 0.5], ["Ru", "4i", 0, 0, 0.1664], ["Ru", "4j", 0.5, 0, 0.3333], ["Pt", "2c", 0.5, 0.5, 0]], "relaxed_in": "r²SCAN", "starting_structure": "a calculated one from the Alexandria database"}, "values": {"filled_shells": {"Zr 4d": {"electrons_per_atom": 2.9, "centre_eV": -3.13, "lower_mark_eV": -5.0, "upper_mark_eV": -1.0}, "Ru 4d": {"electrons_per_atom": 7.4, "centre_eV": -2.92, "lower_mark_eV": -4.4, "upper_mark_eV": -1.6}, "Pt 5d": {"electrons_per_atom": 8.9, "centre_eV": -4.53, "lower_mark_eV": -5.3, "upper_mark_eV": -2.4}}, "states_at_the_fermi_level_per_eV_per_atom": 0.61, "mean_states_per_eV_per_atom_in_ranges_from_the_fermi_level": {"−1.5 to 0 eV": 0.36, "−0.3 to 0 eV": 0.45, "0 to 0.3 eV": 0.77, "0 to 1.5 eV": 1.16}, "shares_at_the_fermi_level_percent": {"Zr 4d": 44, "Ru 4d": 35, "Pt 5d": 10, "the rest": 11}, "states_at_the_fermi_level_per_eV_per_atom_of_its_element": {"Zr 4d": 0.53, "Ru 4d": 0.52, "Pt 5d": 0.72}}, "ground_state": {"method": "r²SCAN", "program": "our DFT code", "energy_above_hull_meV_per_atom": 70, "magnetic_order": "none"}, "notes_on_the_results": {"notes": ["Within 1.5 eV of the Fermi level the density of states, per eV and atom and averaged over about 0.1 eV, is highest (1.49) at +1.25 eV. Within 1.5 eV of the Fermi level it is lowest (0.25) at −0.80 eV."]}, "run_times": {"this_property": ["Our DFT code, r²SCAN single point with density of states (12 atoms, 8×8×8 k-mesh, 15×15×15 k-mesh for the density of states): 95 s on 16 vCPUs (Intel Xeon)."]}}